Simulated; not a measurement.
{"formula": "Sr4OBr6", "space_group": "P6_3mc", "property": "lattice thermal conductivity", "of": {"temperature_K": 600}, "method": {"name": "the phonons' Boltzmann equation with three-phonon, four-phonon and isotope scattering, and wave-like tunnelling between branches, on forces from r²SCAN+rVV10", "program": "The DFT code, phono3py 4.13 and FourPhonon 1.3, with our own scripts for the force constants", "known_error": "In our test of r²SCAN near 300 K on 7 crystals with such strongly damped phonons, it was typically a factor of 1.4 from the measured value, and mostly too low."}, "notes": ["The crystal is taken as perfectly ordered, and any mixing of its elements on one kind of site, as in a solid solution, would usually lower the conductivity, and greatly if their masses differ widely.", "The conductivity is a mean over directions, for the perfect lattice as it is at 0 K, whether or not that survives to this temperature.", "The force constants were fitted to the forces in 64 randomly displaced supercells, with Born charges found by perturbation theory with r²SCAN.", "The strongest bonds set the cubic forces' share, which says little of a loosely held atom.", "The carriers' medians are weighted by the heat that each mode carries, and that of the free path needn't be the product of the other two. These medians follow whichever modes still carry the heat, so more scattering can raise them.", "Branches are counted from the lowest at each wavevector.", "The phonons' mesh has 343 wavevectors, and a listed mode's share of the heat is that of all its equivalent wavevectors together. The modes nearest Γ also stand for the longer waves that the mesh misses, so their shares, and those of the lowest frequencies, depend on the mesh. The four-phonon rates are sampled at random, so the lifetime and share of a mode that is scattered mostly that way can be far off.", "Tunnelling between branches is in the conductivity, and is left out of the shares of the heat and of the medians.", "An element's sites are numbered in the order in which the structure lists them.", "Wavevectors q are in the reciprocal axes of the conventional cell.", "The remaining notes are on the crystal's structure and ground state.", "The gap of a halide in r²SCAN+rVV10 is typically 25 to 35% too narrow, by our tests."], "caution": "Some of these results are doubtful; see the notes after them.", "structure": {"cell": {"a": 9.835, "c": 7.522}, "sites": [["Sr", "2b", "1/3", "2/3", 0], ["Sr", "6c", 0.2002, 0.7998, 0.4135], ["O", "2b", "1/3", "2/3", 0.3138], ["Br", "6c", 0.1372, 0.8628, 0.027], ["Br", "6c", 0.4665, 0.5335, 0.7096]], "relaxed_in": "r²SCAN+rVV10", "starting_structure": "a calculated one from the Materials Project"}, "values": {"conductivity_W_per_m_K": 0.53, "conductivity_by_axis_W_per_m_K": {"a": 0.53, "b": 0.53, "c": 0.52}, "isotopically_pure_conductivity_W_per_m_K": 0.53, "conductivity_in_100_nm_grains_W_per_m_K": 0.5, "conductivity_by_axis_within_one_100_nm_grain_W_per_m_K": {"a": 0.5, "b": 0.5, "c": 0.49}, "frequency_below_which_heat_is_carried_in_100_nm_grains_cm-1": {"50%": 29, "90%": 109}, "percent_of_heat_by_the_lowest_three_branches_in_100_nm_grains": 71, "lattice_thermal_diffusivity_mm2_per_s": 0.37, "isochoric_heat_capacity_MJ_per_m3_K": 1.43, "heat_carriers": {"median_free_path_nm": 7.5, "median_speed_km_per_s": 1.7, "median_lifetime_ps": 3.7, "percent_of_heat_capacity_that_carries_half_the_heat": 0.63}, "frequency_below_which_heat_is_carried_cm-1": {"50%": 28, "90%": 103}, "percent_of_heat_by_frequency_cm-1": {"0 to 20": 21, "20 to 40": 49, "40 to 60": 11, "60 to 80": 4, "80 to 100": 4, "100 to 120": 3, "120 to 140": 2, "140 to 160": 2, "over 160": 3}, "percent_of_heat_by_branch": {"1": 23, "2": 23, "3": 29, "4": 3, "5": 2, "6": 1, "7 to 66": 20}, "modes_that_carry_the_most_heat": [{"branch": 3, "at": "q = (1/7, 0, 1/7)", "equivalent_wavevectors": 12, "frequency_cm-1": 28, "speed_km_per_s": 3.1, "lifetime_ps": 5.9, "percent_of_heat": 7.5}, {"branch": 3, "at": "q = (1/7, 0, 0)", "equivalent_wavevectors": 6, "frequency_cm-1": 20, "speed_km_per_s": 3.5, "lifetime_ps": 8.4, "percent_of_heat": 7.0}, {"branch": 1, "at": "q = (1/7, 0, 0)", "equivalent_wavevectors": 6, "frequency_cm-1": 10, "speed_km_per_s": 1.7, "lifetime_ps": 24, "percent_of_heat": 5.0}, {"branch": 2, "at": "q = (1/7, 0, 1/7)", "equivalent_wavevectors": 12, "frequency_cm-1": 16, "speed_km_per_s": 1.9, "lifetime_ps": 9.0, "percent_of_heat": 4.2}, {"branch": 3, "at": "q = (0, 0, 1/7)", "equivalent_wavevectors": 2, "frequency_cm-1": 22, "speed_km_per_s": 3.4, "lifetime_ps": 11, "percent_of_heat": 3.8}, {"branch": 1, "at": "q = (1/7, 0, 1/7)", "equivalent_wavevectors": 12, "frequency_cm-1": 15, "speed_km_per_s": 1.7, "lifetime_ps": 8.1, "percent_of_heat": 3.2}, {"branch": 2, "at": "q = (1/7, 0, 0)", "equivalent_wavevectors": 6, "frequency_cm-1": 11, "speed_km_per_s": 1.9, "lifetime_ps": 13, "percent_of_heat": 3.0}, {"branch": 3, "at": "q = (1/7, 1/7, 1/7)", "equivalent_wavevectors": 12, "frequency_cm-1": 38, "speed_km_per_s": 2.5, "lifetime_ps": 3.1, "percent_of_heat": 2.0}], "heat_capacity_weighted_anharmonic_linewidth_percent_of_frequency": 7.6, "that_linewidth_without_four_phonon_scattering_percent": 4.7, "cubic_forces_at_classical_thermal_displacements_percent_of_harmonic": 29, "four_phonon_percent_of_heat_carrying_phonons_scattering": 18, "tunnelling_percent_of_conductivity": 47}, "ground_state": {"method": "r²SCAN+rVV10", "program": "dft", "energy_above_hull_meV_per_atom": 0, "magnetic_order": "none"}, "notes_on_the_results": {"notes": ["The conductivity would be 24% higher without four-phonon scattering, and unchanged in the relaxation-time approximation.", "Our own correction for the longest sound waves, which phono3py's mesh samples poorly, gives 8% of the conductivity.", "The grains' walls are taken to scatter every phonon. The conductivity in grains includes 0.25 W/(m K) of tunnelling, which was calculated again with the walls' scattering added to the modes' widths. The values by axis within one grain include tunnelling.", "Tunnelling isn't calculated again for the mean values without four-phonon scattering and with one isotope of each element, but is held at 0.25 W/(m K).", "By the fitted force constants, the lowest optical mode at Γ is 50 cm⁻¹, moving the atoms mostly perpendicular to c, with 54% of its kinetic energy on Sr (47% on Sr1) and 46% on Br (31% on Br2 and 15% on Br1); and the lowest mode of the waves that double the cell, at M, is 28 cm⁻¹, moving the atoms mostly along c, with 58% of its kinetic energy on Br (30% on Br2 and 28% on Br1) and 41% on Sr (29% on Sr2 and 12% on Sr1). Under 40 cm⁻¹ the fit can be off by tens of cm⁻¹, and can hide a weak instability. A mode can be low because its atoms are heavy, so these shares needn't show which atom is held most loosely.", "At 600 K its phonons are strongly damped. Heat then also shifts their frequencies, which is left out, and can change the value by a third or more.", "A separate calculation of its harmonic spectrum, by frozen waves, found no imaginary mode at its own wavevectors."]}, "run_times": {"this_property": ["Drawing of randomly displaced supercells: 2 s on 4 vCPUs (AMD EPYC).", "r²SCAN+rVV10 single point, 68 runs: from 9 s (66 atoms, 2 k-points) to 45 s (110 atoms, 4 k-points) on 16 vCPUs (AMD EPYC), summing to 19 min.", "r²SCAN DFPT permittivity and Born charges with their ground state (22 atoms, 3×3×3 k-mesh, further k-points of its own for the field's response): 27 s on 16 vCPUs (AMD EPYC).", "phono3py and FourPhonon, phonon Boltzmann transport with three-phonon scattering and randomly sampled four-phonon processes, after a fit of force constants to given forces (22 atoms, 343 three-phonon q-points): 2.8 min on 16 vCPUs (Intel Xeon).", "Together these used 5.9 vCPU-hours."]}}